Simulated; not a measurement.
{"formula": "La2Ta2O7F2", "space_group": "C2/m", "property": "Seebeck coefficient against doping and temperature", "of": {"carriers": "holes"}, "method": {"name": "Boltzmann equation at a constant relaxation time, on r²SCAN's bands with spin–orbit coupling", "program": "The DFT code and BoltzTraP2 26.3.1", "known_error": "In our only tests with gaps over 1 eV in r²SCAN, on three oxides and TiCoSb, whose gaps reach 2.2 eV, it fell short of all 14 measured coefficients, typically by a third."}, "notes": ["BoltzTraP2 interpolated the bands from 328 k-points that symmetry leaves distinct, and misses further points near the edges by about 1 meV.", "Each mass is that of one parabolic band with as many holes and the same conductivity or Seebeck coefficient.", "While one sign of carrier conducts, the coefficient depends on how the relaxation time changes with energy, and not on its length. The second set of values has scattering in proportion to the density of states, which in doped crystals missed measurements by more, nearly always falling short, and sometimes had the wrong sign.", "The highest power factor is sought among the dopings of 10¹⁷ to 10²¹ per cm³ that give the coefficient the carriers' own sign, and leave the Fermi level within 0.5 eV of the gap.", "Doping only moves the Fermi level in the static crystal's bands, which is crude at 10²¹ per cm³. Phonon drag and polarons are left out, and whether the crystal can be so doped or so heated isn't calculated.", "The remaining notes are on the crystal's structure and ground state.", "In a wide-gap oxide of Ti, V, Nb, Ta, Mo or W, the gap in r²SCAN is typically 0 to 15% below the measured edge of absorption, by our tests."], "caution": "Some of these results are doubtful; see the notes after them.", "structure": {"cell": {"a": 15.532, "b": 3.915, "c": 6.719, "beta": 114.54}, "sites": [["La", "4i", 0.2991, 0, 0.3013], ["Ta", "4i", 0.0377, 0, 0.3073], ["O", "2a", 0, 0, 0], ["O", "4i", 0.0823, 0, 0.6634], ["O", "4i", 0.1757, 0, 0.4279], ["O", "4i", 0.4531, 0, 0.6588], ["F", "4i", 0.2884, 0, 0.9193]], "relaxed_in": "r²SCAN", "starting_structure": "a guess, made by putting other elements into another crystal's structure, and relaxing or resizing it with learned potentials"}, "values": {"net_doping_per_cm3": [1e+18, 1e+19, 1e+20, 1e+21], "seebeck_coefficient_microvolt_per_K": {"300 K": [690, 492, 293, 95], "600 K": [738, 539, 340, 140], "900 K": [773, 575, 376, 180]}, "seebeck_coefficient_with_scattering_by_density_of_states_microvolt_per_K": {"300 K": [678, 480, 286, 113], "600 K": [739, 541, 342, 141], "900 K": [761, 563, 364, 160]}, "seebeck_coefficient_by_axis_microvolt_per_K": {"best conducting": {"300 K": [704, 506, 308, 109], "600 K": [749, 551, 352, 150], "900 K": [779, 581, 382, 183]}, "second": {"300 K": [660, 461, 262, 51], "600 K": [700, 502, 303, 101], "900 K": [746, 548, 350, 161]}, "third": {"300 K": [645, 446, 248, 37], "600 K": [699, 501, 303, 115], "900 K": [795, 599, 403, 240]}}, "conductivity_over_relaxation_time_1e18_per_ohm_m_s": {"300 K": [0.011, 0.11, 1.1, 9.5], "600 K": [0.009, 0.09, 0.89, 8.0], "900 K": [0.0076, 0.076, 0.75, 6.8]}, "conductivity_over_relaxation_time_by_axis_1e18_per_ohm_m_s": {"best conducting": {"300 K": [0.023, 0.23, 2.3, 22], "600 K": [0.021, 0.21, 2.1, 19], "900 K": [0.018, 0.18, 1.8, 17]}, "second": {"300 K": [0.01, 0.1, 0.98, 6.4], "600 K": [0.0062, 0.062, 0.6, 4.4], "900 K": [0.0044, 0.044, 0.43, 3.5]}, "third": {"300 K": [0.00043, 0.0043, 0.041, 0.24], "600 K": [0.00024, 0.0024, 0.023, 0.16], "900 K": [0.00019, 0.0019, 0.019, 0.16]}}, "fermi_level_below_the_valence_band_top_eV": {"300 K": [-0.15, -0.09, -0.03, 0.05], "600 K": [-0.35, -0.23, -0.11, 0.04], "900 K": [-0.56, -0.38, -0.2, 0.0]}, "conductivity_mass_in_electron_masses": {"300 K": [2.5, 2.5, 2.6, 3.0], "600 K": [3.1, 3.1, 3.2, 3.5], "900 K": [3.7, 3.7, 3.8, 4.1]}, "seebeck_mass_in_electron_masses": {"300 K": [4.6, 4.6, 4.5, 3.4], "600 K": [3.3, 3.3, 3.3, 2.8], "900 K": [2.9, 2.9, 2.9, 2.7]}, "highest_power_factor_over_relaxation_time_1e10_W_per_m_K2_s": {"300 K": 13, "600 K": 17, "900 K": 22}, "doping_at_that_power_factor_per_cm3": {"300 K": 4e+20, "600 K": 6e+20, "900 K": 1e+21}, "seebeck_coefficient_at_that_power_factor_microvolt_per_K": {"300 K": 181, "600 K": 187, "900 K": 183}, "gap_of_these_bands_eV": 3.57}, "ground_state": {"method": "r²SCAN", "program": "dft", "energy_above_hull_meV_per_atom": 0, "magnetic_order": "none"}, "notes_on_the_results": {"notes": ["The bands have a gap of 3.57 eV, against a gap of 3.61 eV without spin–orbit coupling. r²SCAN puts empty f bands too low and filled ones too high, so these results would be unreliable if the narrow f bands of La lay near a band edge, which this calculation doesn't tell.", "Within 0.3 eV of their top, the valence bands have maxima at a point near k = (0.01, 0.47, 0) (2 valleys), at a point near k = (0.96, 0.4, −0.07) (2 valleys, 0.23 eV lower) and at Γ (one valley, 0.28 eV lower). Here k is in the reciprocal axes of the conventional cell. Valleys with a barrier of under 15 meV between them count as one.", "The values without an axis are for grains of all orientations side by side. In so low a symmetry the axes are the conductivity's principal ones, which are found anew at each doping and temperature. It can conduct under 5% as well along the third as it does at best, so the coefficient there is of little use."]}, "run_times": {"this_property": ["r²SCAN+SOC single point with band energies, 2 runs (13 atoms, 48 k-points): 13 s (bands at 69 k-points) and 47 s (bands at 299 k-points) on 16 vCPUs (AMD EPYC).", "BoltzTraP2, band interpolation and Boltzmann transport (13 atoms, 10 bands, 328 irreducible k-points): 6 s on 4 vCPUs (AMD EPYC).", "BoltzTraP2, band interpolation and search for valleys (13 atoms, 10 bands, 328 irreducible k-points): 2 s on 4 vCPUs (AMD EPYC).", "Together these used 17 vCPU-minutes."]}}